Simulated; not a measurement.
{"formula": "Ca2MgPd", "space_group": "P4/mmm", "property": "orbital make-up of the electronic states", "method": {"name": "r²SCAN, with Löwdin's projections of the states", "program": "our DFT code", "known_error": "In our tests on 61 crystals, our DFT code and VASP agreed within 0.05 eV on a centre and 1 point on a share nine times in ten, but another choice of orbitals often changes a share by 10 to 60% of itself, and typically moves a centre by 0.1 eV, or by 0.3 for an early metal's d and 0.7 for a metal's p."}, "notes": ["Our DFT code projects the states on free atoms' orbitals, made orthogonal by Löwdin's method, and our own script averages over energy, so counts and shares are approximate.", "A shell's centre is the mean energy of the middle 80% of its filled states, over all its element's atoms, and its marks are the means around their 10% and 90% points. Its count includes its share of the bonds, so a formally empty shell has one too.", "Energies are from the Fermi level, and states are counted down to −12 eV. A shell may have gaps between its marks, so its centre is a mean and needn't be a level. Weight in a distant band can pull a mark far out, and the centre too.", "Densities of states are of both spins, and are converged to about 5%, except beside narrow peaks and in dips. Those at the Fermi level are averaged over about 0.1 eV, so beside a steep edge they take in its tail.", "The empty d shell of Ca is projected on for the shares, and not for the counts.", "The d shell of Ca is wide enough to take in part of the neighbours' states, so its weight at the Fermi level can be too high."], "caution": "Some of these results are doubtful; see the notes after them.", "values": {"filled_shells": {"Pd 4d": {"electrons_per_atom": 9.7, "centre_eV": -2.86, "lower_mark_eV": -3.4, "upper_mark_eV": -2.3}}, "states_at_the_fermi_level_per_eV_per_atom": 0.69, "mean_states_per_eV_per_atom_in_ranges_from_the_fermi_level": {"−1.5 to 0 eV": 0.44, "−0.3 to 0 eV": 0.56, "0 to 0.3 eV": 0.65, "0 to 1.5 eV": 0.58}, "shares_at_the_fermi_level_percent": {"Ca 3d": 50, "Pd 4d": 3, "the rest": 47}, "states_at_the_fermi_level_per_eV_per_atom_of_its_element": {"Ca 3d": 0.69, "Pd 4d": 0.095}}, "structure": {"cell": {"a": 3.583, "c": 8.188}, "sites": [["Ca", "2g", 0, 0, 0.2937], ["Mg", "1c", 0.5, 0.5, 0], ["Pd", "1d", 0.5, 0.5, 0.5]], "relaxed_in": "r²SCAN", "starting_structure": "a calculated one from the Alexandria database"}, "ground_state": {"method": "r²SCAN", "program": "our DFT code", "energy_above_hull_meV_per_atom": 95, "magnetic_order": "none"}, "notes_on_the_results": {"notes": ["Within 1.5 eV of the Fermi level the density of states, per eV and atom and averaged over about 0.1 eV, is highest (0.69) at the Fermi level. Within 1.5 eV of the Fermi level it is lowest (0.30) at −1.20 eV.", "The rest of the states lies in shells that aren't named, such as most elements' outer s, or in no orbital, as between the atoms. At the Fermi level it is so large that the named shells are a poor description. Most metals' empty p shells aren't projected on, so their neighbours' counts and shares take in part of that weight."]}, "run_times": {"this_property": ["Our DFT code, r²SCAN single point with density of states, 2 runs (4 atoms, 500 k-points, 2,592-point k-mesh for the density of states): 13 to 19 s each on 4 vCPUs (AMD EPYC).", "Of these, the runs added for the analysis of the shells (methods run: r²SCAN) used 76 vCPU-seconds.", "Of these, the runs added for the analysis of the Fermi level (methods run: r²SCAN) used 52 vCPU-seconds.", "A calculation may also rest on runs that weren't added for it."]}}